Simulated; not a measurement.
{"material": "amorphous Zr₅₄Ti₂₆Al₂₀ oxide", "family": "amorphous high-κ oxides", "design": {"base": "Zr", "second": "Al", "second_percent": 20, "third": "Ti", "third_percent": 26, "fourth": null, "fourth_percent": 0, "nitrogen": 0}, "nominal_atomic_percent": {"Al": 6.9, "O": 65.52, "Ti": 8.97, "Zr": 18.62}, "method": "One cell of this glass, which learned potentials quenched from the melt and DFT then relaxed. One cell's values scatter about the glass's. Springs kept the hot anions from pairing. So fast a quench leaves more disorder than a real glass has, and the composition may really crystallise or unmix. VASP then calculated the cells in r²SCAN+rVV10 at one k-point, without spin. A cell counts as relaxed if no force is over 0.15 eV/Å. A learned potential proposes how the ions follow a strain or a field, and directions in which it slides are pinned. That can leave one cell's modulus a fifth too high. The moduli are Voigt's averages, an upper bound. Neighbours are counted within 1.32 times the cation's usual distance to its three nearest anions, and their means are over the cations. The mean bond length averages each kind of bond's median. The formation energy is from the elements' crystals and molecules, whose runs had their own cutoff and k-meshes, with no correction. The electrons' responses are plain r²SCAN's. The spectrum is of independent electrons on a finer mesh, with the empty bands raised by HSE06's shift. Tauc's line is fitted where α is 30,000 to 200,000 per cm, and no gap is given where it ends well below the cells' lowest transitions. The index is at 633 nm, from ε∞ in a finite field, with that spectrum's dispersion.", "check_against_measurements": {"summary": "Against measurements on dense films and bulk glasses of oxides and oxynitrides, this method's mean error, and its root-mean-square error in a change, were: density 1% low and 5% (45 cases); Young's modulus 18% low and 21% (29 cases); index 1% high and 3% (34 cases); dielectric constant κ 3% low and 37% (76 cases); Tauc gap 13% low and 23% (31 cases, and 1 with no value). Over amorphous materials of all sorts, they were 1% high and 2% for 50 bond lengths, and 1% high and 13% for 53 coordination numbers. No formation energy or thermal conductivity was compared.", "properties": {"density": {"bar": "met", "least_change_taken_as_resolved": "12%"}, "Young's modulus": {"bar": "missed, with an error in a change of 21% (23% among films), against a bar of 11% and 64% for predicting no change", "least_change_taken_as_resolved": "26%"}, "refractive index": {"bar": "missed, with an error in a change of 4.1% among films, against a bar of 3.5% and 19% for predicting no change", "least_change_taken_as_resolved": "7%"}, "dielectric constant κ": {"bar": "missed, with an error in a change of 37% (45% among films), against a bar of 15% and 90% for predicting no change", "least_change_taken_as_resolved": "57%"}, "Tauc gap": {"bar": "missed, with an error in a change of 23%, against a bar of 9% and 39% for predicting no change", "least_change_taken_as_resolved": "26%"}, "mean bond length": {"bar": "missed, with an error in a change of 2.7% among films, against a bar of 2% and 22% for predicting no change", "least_change_taken_as_resolved": "4%"}, "mean coordination number": {"bar": "missed, with an error in a change of 13% (15% among films), against a bar of 10% and 69% for predicting no change", "least_change_taken_as_resolved": "17%"}}}, "known_limit": "In the comparison with measurements, five of nine films with much La or Zr had a calculated κ of 1.6 to 1.8 times the measured one, though two of LaLuO₃ had a third too little. So a rise in κ that comes from adding either may not be real.", "atoms_in_the_cell": {"Al": 8, "O": 68, "Ti": 9, "Zr": 19}, "density_g_per_cm3": 4.663, "youngs_modulus_gpa": 128.767, "mean_coordination": 5.917, "mean_bond_length_angstrom": 2.041, "formation_energy_ev_per_atom": -3.463, "static_dielectric_constant": 20.0, "refractive_index": 2.136, "tauc_gap_ev": 4.181, "bulk_modulus_gpa": 133.443, "shear_modulus_gpa": 48.077, "electronic_dielectric_constant": 4.388, "hse06_gap_between_levels_at_gamma_ev": 4.071, "failures": [], "structure_from_the_learned_potential": {"cubic_cell_side_angstrom": 10.73, "positions_angstrom": {"Al": [[0.543, 5.624, 8.658], [8.673, 0.833, 0.747], [10.07, 6.369, 1.679], [7.857, 6.696, 4.357], [5.787, 4.155, 5.607], [3.556, 9.43, 3.941], [8.027, 9.051, 10.631], [10.686, 8.585, 0.686]], "O": [[9.62, 1.909, 9.834], [4.449, 5.986, 2.518], [4.124, 8.612, 8.922], [2.898, 0.294, 9.275], [5.188, 8.903, 3.196], [2.089, 5.552, 9.416], [2.877, 9.93, 2.269], [3.097, 7.528, 3.94], [10.09, 4.401, 9.221], [8.001, 10.075, 1.574], [9.045, 8.114, 4.156], [3.158, 3.218, 6.867], [2.017, 4.191, 4.766], [9.757, 9.522, 10.17], [9.415, 3.836, 6.318], [8.346, 2.425, 1.437], [9.731, 0.382, 4.778], [7.004, 2.993, 9.487], [7.598, 0.184, 10.036], [6.935, 6.992, 2.885], [6.039, 0.931, 2.455], [3.303, 7.493, 0.442], [0.401, 2.033, 6.175], [3.048, 6.605, 7.22], [7.59, 2.344, 4.378], [5.187, 5.677, 10.716], [0.09, 0.061, 8.064], [6.622, 4.18, 7.128], [7.659, 5.427, 9.935], [0.968, 6.852, 5.476], [2.522, 4.775, 1.393], [4.199, 2.54, 0.256], [1.59, 1.199, 3.742], [4.411, 5.308, 5.461], [6.577, 4.396, 1.699], [1.388, 2.374, 9.005], [2.022, 9.22, 7.261], [8.526, 1.639, 7.185], [6.674, 4.966, 4.332], [0.292, 9.052, 2.474], [5.16, 2.513, 5.286], [6.419, 8.361, 0.518], [2.814, 0.744, 6.288], [1.352, 9.493, 0.006], [4.388, 4.357, 8.801], [6.982, 10.429, 4.767], [2.053, 1.118, 0.972], [10.406, 0.608, 1.22], [1.731, 9.398, 4.648], [10.586, 7.179, 8.357], [9.077, 5.496, 4.151], [10.409, 9.033, 5.982], [7.888, 8.254, 8.989], [0.892, 4.762, 7.086], [3.957, 2.878, 2.955], [9.992, 3.193, 3.918], [8.97, 7.602, 0.946], [4.174, 8.85, 5.805], [5.716, 6.52, 8.25], [5.965, 10.143, 7.661], [4.151, 0.488, 4.088], [0.43, 6.44, 3.125], [4.899, 10.467, 0.685], [6.745, 7.356, 5.583], [0.687, 6.95, 0.711], [4.909, 1.515, 8.178], [9.107, 4.954, 1.476], [8.198, 9.272, 6.831]], "Ti": [[2.76, 4.864, 6.389], [6.043, 1.127, 4.248], [0.278, 8.099, 4.228], [1.112, 0.115, 2.36], [2.496, 7.945, 6.101], [6.239, 4.741, 8.756], [9.261, 2.2, 5.303], [6.187, 9.708, 1.856], [8.637, 9.662, 5.124]], "Zr": [[9.782, 8.88, 8.128], [0.037, 4.821, 5.089], [8.633, 3.707, 10.556], [10.34, 2.766, 7.954], [0.709, 0.641, 10.038], [8.065, 3.9, 3.068], [5.114, 6.877, 4.136], [3.916, 10.329, 7.588], [6.922, 6.359, 0.913], [2.387, 6.563, 2.027], [4.46, 4.23, 1.448], [3.794, 6.468, 9.331], [3.068, 2.267, 4.887], [0.874, 0.036, 6.074], [3.345, 9.419, 10.651], [3.895, 1.145, 1.9], [3.454, 2.563, 9.036], [6.978, 1.204, 8.44], [6.499, 8.207, 7.496]]}}, "structure_relaxed_by_dft": {"cubic_cell_side_angstrom": 10.729, "positions_angstrom": {"Al": [[0.54, 5.598, 8.656], [8.682, 0.841, 0.718], [10.067, 6.366, 1.684], [7.86, 6.7, 4.361], [5.782, 4.168, 5.607], [3.555, 9.433, 3.938], [8.017, 9.055, 10.626], [10.681, 8.576, 0.676]], "O": [[9.611, 1.88, 9.876], [4.457, 6.007, 2.494], [4.133, 8.619, 8.906], [2.89, 0.297, 9.275], [5.188, 8.906, 3.191], [2.096, 5.498, 9.397], [2.874, 9.925, 2.263], [3.099, 7.54, 3.933], [10.083, 4.374, 9.198], [8.003, 10.081, 1.563], [9.051, 8.109, 4.164], [3.157, 3.228, 6.88], [2.029, 4.192, 4.77], [9.749, 9.525, 10.175], [9.416, 3.822, 6.304], [8.34, 2.422, 1.44], [9.747, 0.37, 4.811], [7.007, 2.988, 9.489], [7.582, 0.171, 10.026], [6.942, 7.003, 2.889], [6.037, 0.938, 2.457], [3.296, 7.493, 0.424], [0.413, 2.039, 6.169], [3.046, 6.612, 7.232], [7.599, 2.339, 4.367], [5.188, 5.689, 10.719], [0.07, 0.074, 8.059], [6.626, 4.184, 7.123], [7.657, 5.428, 9.937], [0.992, 6.852, 5.459], [2.506, 4.767, 1.432], [4.179, 2.54, 0.268], [1.626, 1.227, 3.707], [4.408, 5.318, 5.467], [6.579, 4.395, 1.695], [1.373, 2.362, 8.999], [2.019, 9.225, 7.265], [8.523, 1.629, 7.196], [6.668, 4.978, 4.329], [0.301, 9.033, 2.467], [5.167, 2.522, 5.288], [6.407, 8.371, 0.515], [2.806, 0.754, 6.289], [1.346, 9.472, 10.718], [4.405, 4.354, 8.816], [6.989, 10.428, 4.763], [2.059, 1.094, 0.956], [10.406, 0.591, 1.233], [1.729, 9.409, 4.643], [10.593, 7.167, 8.375], [9.074, 5.497, 4.154], [10.42, 9.011, 5.988], [7.891, 8.252, 8.991], [0.888, 4.787, 7.061], [3.982, 2.888, 2.966], [10.008, 3.191, 3.907], [8.966, 7.603, 0.949], [4.162, 8.869, 5.794], [5.713, 6.517, 8.255], [5.966, 10.151, 7.642], [4.151, 0.489, 4.093], [0.434, 6.434, 3.127], [4.898, 10.475, 0.693], [6.756, 7.368, 5.589], [0.679, 6.94, 0.707], [4.891, 1.516, 8.182], [9.099, 4.957, 1.478], [8.198, 9.282, 6.845]], "Ti": [[2.752, 4.871, 6.4], [6.045, 1.13, 4.249], [0.282, 8.106, 4.229], [1.114, 0.115, 2.362], [2.502, 7.946, 6.112], [6.245, 4.739, 8.757], [9.277, 2.209, 5.288], [6.192, 9.716, 1.858], [8.635, 9.655, 5.14]], "Zr": [[9.784, 8.873, 8.132], [0.048, 4.822, 5.072], [8.628, 3.705, 10.558], [10.312, 2.716, 7.953], [0.707, 0.635, 10.048], [8.059, 3.897, 3.062], [5.118, 6.872, 4.126], [3.914, 10.341, 7.584], [6.919, 6.373, 0.918], [2.383, 6.572, 2.027], [4.459, 4.227, 1.446], [3.794, 6.462, 9.329], [3.069, 2.274, 4.894], [0.873, 0.034, 6.094], [3.345, 9.427, 10.645], [3.887, 1.15, 1.91], [3.433, 2.572, 9.04], [6.958, 1.195, 8.434], [6.492, 8.207, 7.5]]}}, "run_times": ["melt and quench on the learned potential PET-MAD-S 1.6 (with VASP's single points, to correct its pressure), 6 runs (96 to 104 atoms): 6,391 to 9,995 s each on 4 vCPUs (AMD EPYC).", "r²SCAN+rVV10 relaxation in VASP, 6 runs (96 to 104 atoms): 311 to 1,532 s each on 16 vCPUs (AMD EPYC, Intel Xeon).", "r²SCAN response to a field in VASP, 4 runs (96 to 104 atoms): 1,433 to 2,203 s each on 16 vCPUs (AMD EPYC, Intel Xeon).", "r²SCAN+rVV10 force constants in VASP, 4 runs (96 to 104 atoms): 707 to 1,007 s each on 16 vCPUs (AMD EPYC).", "r²SCAN+rVV10 elastic constants in VASP, 6 runs (96 to 104 atoms): 823 to 1,459 s each on 16 vCPUs (AMD EPYC).", "HSE06 levels in VASP, 4 runs (96 to 104 atoms): 268 to 419 s each on 16 vCPUs (AMD EPYC).", "r²SCAN optical spectrum in VASP, 4 runs (96 to 104 atoms): 644 to 2,289 s each on 16 vCPUs (AMD EPYC)."]}